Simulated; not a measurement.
{"formula": "Na2Mg2FeH8", "space_group": "Pbam", "property": "surface energy and band edges", "of": {"face": "(1 0 0)", "termination": "2 H, with H at 0.37 Å beneath it as cut"}, "method": {"name": "r²SCAN on a slab, with HSE06 for the band edges that are marked so", "program": "dft", "known_error": "In our tests on ten faces, ionisation energies were on average 0.4 eV off in HSE06 and 0.8 in r²SCAN, and up to 1.1 and 1.7 too low (MgO), and seven faces' affinities 0.3 and 0.4 eV off on average, and up to 0.9 and 1.2; the surface energy is untested."}, "notes": ["The band edges are the crystal's own, and leave out the face's states in the gap.", "The cut breaks 20.7 Na–H (2.31 to 2.48 Å) and 4.1 Mg–H (1.93 Å) bonds per nm², besides 4.1 Na–H (2.79 Å) contacts, for the two new faces together.", "The slab is bare and stoichiometric. A learned potential (PET-OMat) chose its cut and starting positions, from which r²SCAN relaxed it, with its middle held. A reconstruction may have been missed.", "The remaining notes are on the crystal's structure and ground state.", "The gap in r²SCAN is typically 20 to 30% too narrow, by our tests."], "caution": "Some of these results are doubtful; see the notes after them.", "values": {"surface_energy_J_per_m2": 0.61, "ionisation_energy_eV": 4.34, "electron_affinity_eV": 1.98, "ionisation_energy_hse06_eV": 5.46, "electron_affinity_hse06_eV": 1.43, "gap_at_face_eV": 1.85, "filled_surface_states_above_valence_top_eV": 0.5, "tensile_surface_stress_averaged_over_directions_N_per_m": 0.1, "outer_atoms_move_out_from_slab_middle_A": {"H": -0.13}}, "structure": {"cell": {"a": 5.243, "b": 10.894, "c": 4.435}, "sites": [["Na", "4g", 0.0007, 0.3598, 0], ["Mg", "4h", 0.0371, 0.129, 0.5], ["Fe", "2a", 0, 0, 0], ["H", "4g", 0.0336, 0.1454, 0], ["H", "4h", 0.1449, 0.7191, 0.5], ["H", "8i", 0.216, 0.9882, 0.2436]], "relaxed_in": "r²SCAN", "starting_structure": "a calculated one from the Materials Cloud three-dimensional crystals database, as copied in the data set Massive Atomic Diversity", "slab": {"atoms": 78, "thickness_A": 15.7, "surface_cell": {"a": 4.44, "b": 10.89, "gamma": 90.0}}}, "ground_state": {"method": "r²SCAN", "program": "dft", "energy_above_hull_meV_per_atom": 0, "magnetic_order": "none"}, "notes_on_the_results": {"notes": ["The band edges in HSE06 rest on its gap for the crystal, of 4.03 eV. If this gap lies between the filled and the empty d levels of Fe, HSE06 may overstate it, since in pyrite it sets such levels over 1 eV farther apart than GW does (Zhang and Jiang, 2021, Front. Chem. 9, 747972)."]}, "run_times": {"this_property": ["The learned potential PET-OMat, first guess at the structure, which DFT may not use (26 atoms): 10 s on 4 vCPUs (AMD EPYC).", "The learned potential PET-OMat, screening and relaxations of candidate slabs, 4 runs: from 82 s (at most 128 atoms, 1 face) to 7.5 min (at most 128 atoms, 12 faces) on 16 vCPUs (AMD EPYC), summing to 15 min.", "r²SCAN relaxation in a fixed cell, 6 runs (cell with vacuum): from 10 s (26 atoms, 16 k-points, 4 steps) to 38 s (78 atoms, 8 k-points, 6 steps) on 16 vCPUs (AMD EPYC), summing to 2.6 min.", "r²SCAN single point, 4 runs (cell with vacuum): from 11 s (52 atoms, 20 k-points) to 29 s (130 atoms, 10 k-points) on 16 vCPUs (AMD EPYC), summing to 80 s.", "r²SCAN single point, 8 runs: from 10 s (26 atoms, 60 k-points) to 44 s (52 atoms, 10 k-points, cell with vacuum) on 4 vCPUs, summing to 3.1 min.", "r²SCAN single point with band energies, 3 runs (cell with vacuum): from 31 s (52 atoms, 20 k-points, bands at 33 k-points) to 62 s (78 atoms, 10 k-points, bands at 21 k-points) on 16 vCPUs (AMD EPYC), summing to 2.6 min.", "r²SCAN single point with band energies, 2 runs (26 atoms, bands at 1 k-point): 8 s (24 k-points) and 10 s (75 k-points) on 4 vCPUs (AMD EPYC).", "HSE06 single point with band energies (26 atoms, 75 k-points, bands at 3 k-points): 29 s on 16 vCPUs (AMD EPYC).", "HSE06 single point, 3 runs (cell with vacuum): from 14 s (26 atoms, 9 k-points) to 60 s (52 atoms, 6 k-points) on 16 vCPUs (AMD EPYC), summing to 1.8 min.", "Together these used 6.6 vCPU-hours.", "These runs were for 3 cuts of its faces together."]}}